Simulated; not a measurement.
{"formula": "BaCo2(PO4)2", "space_group": "P-3", "property": "band gap and magnetic moments under pressure", "method": {"name": "r²SCAN+U (U = 2.3 eV on Co), from cells of slightly less and more volume with the shape and atoms relaxed, at 0 K", "program": "dft", "known_error": "In our tests of r²SCAN on nine mostly stiff crystals without moments, the gap's dE/d ln V was on average 1.0 eV from the measured one and its dE/dP 7 meV per GPa, though a soft crystal's error per GPa can be many times that, and those tests say nothing of a magnet's slopes."}, "notes": ["The remaining notes are on the crystal's structure and ground state.", "A real form can lie above another if it is made at high pressure or temperature. DFT can also misrank two forms, as r²SCAN puts rutile above anatase, and hcp Co above bcc.", "In our tests on oxides, the gap in r²SCAN with a U missed measured ones by 0.5 eV on average, and was about as often too wide as too narrow.", "r²SCAN+U can choose the wrong magnetic order, or give one to a crystal that really has none."], "caution": "Some of these results are doubtful; see the notes after them.", "structure": {"cell": {"a": 5.341, "c": 8.11}, "sites": [["Ba", "1a", 0, 0, 0], ["Co", "2d", "1/3", "2/3", 0.3083], ["P", "2d", "1/3", "2/3", 0.7287], ["O", "2d", "1/3", "2/3", 0.5432], ["O", "6g", 0.0381, 0.4302, 0.7979]], "relaxed_in": "r²SCAN+U (U = 2.3 eV on Co)", "starting_structure": "a calculated one from the Materials Project"}, "values": {"gap_slope_with_pressure_meV_per_GPa": -6.8, "gap_slope_with_log_volume_eV": 0.54, "least_direct_gap_slope_with_log_volume_eV": 0.41, "log_moment_slope_with_log_volume": 0.02, "hydrostatic_bulk_modulus_GPa": 78.3}, "ground_state": {"method": "r²SCAN+U", "program": "dft", "energy_above_hull_meV_per_atom": 24, "band_gap_eV": 4.01, "magnetic_order": "antiferromagnetic"}, "notes_on_the_results": {"notes": ["With 2% less and more volume (steps of 0.02 in ln V), and the shape and atoms relaxed, in the same magnetic order, the pressure changes by +1.65 and −1.48 GPa, which is a bulk modulus of 78.3 GPa. Each 1% of volume changes a by 0.30% and c by 0.41%.", "The r²SCAN+U gap changes by −13 meV when squeezed and by +8 meV when stretched, so dE/d ln V is 0.54 eV and dE/dP is −6.8 meV per GPa. The two sides differ, so that slope is rough.", "The least direct gap changes by −10 meV when squeezed and by +6 meV when stretched, so its dE/d ln V is 0.41 eV and its dE/dP is −5.3 meV per GPa.", "The integral of the spin density's size, which is 0.46 μB per atom, changes by −0.04% when squeezed and by +0.04% when stretched, so d ln m/d ln V is 0.02.", "A slope of under 1 eV in the volume is within the method's error, so even its sign is unsure.", "The remaining notes are on the crystal's structure and ground state.", "The crystal lies 24 meV per atom above another structure of this formula, a measured one (COD 2007824) in space group R-3."]}, "run_times": {"this_property": ["r²SCAN+U relaxation in a fixed cell, 5 runs (13 atoms, 192 k-points, spin-polarised): from 22 s (2 steps) to 48 s (6 steps) on 16 vCPUs (AMD EPYC), summing to 3.1 min.", "r²SCAN+U single point with band energies, 3 runs (13 atoms, 192 k-points, bands at 48 k-points, spin-polarised): 24 to 29 s each on 16 vCPUs (AMD EPYC), summing to 77 s.", "Together these used 70 vCPU-minutes."]}}